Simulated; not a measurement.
{"formula": "Ba3Ca2Au4Zn2", "space_group": "P-3m1", "property": "plasma frequency and Fermi velocity", "method": {"name": "r²SCAN", "program": "The DFT code and BoltzTraP2 26.3.1", "known_error": "In our tests on 28 metals, its plasma frequencies missed the measured ones by 13% in the median and were mostly too high, most of all in the magnets Fe and FeSn, at 1.7 and 2.6 times the measured."}, "notes": ["BoltzTraP2 interpolated the bands from 553 irreducible k-points. The sums over the Fermi surface are at 300 K, without spin–orbit coupling. The plasma frequency is Drude's, unscreened. All electrons are taken to have one mean free path λ, which isn't calculated. Correlations that make electrons heavier are left out."], "structure": {"cell": {"a": 4.731, "c": 17.209}, "sites": [["Ba", "1a", 0, 0, 0], ["Ba", "2c", 0, 0, 0.2531], ["Ca", "2d", "1/3", "2/3", 0.435], ["Au", "2d", "1/3", "2/3", 0.1283], ["Au", "2d", "1/3", "2/3", 0.6236], ["Zn", "2d", "1/3", "2/3", 0.8726]], "relaxed_in": "r²SCAN", "starting_structure": "a calculated one from the Alexandria database"}, "values": {"plasma_frequency_eV": 3.04, "rms_fermi_velocity_1e5_m_per_s": 4.56, "resistivity_times_mean_free_path_1e-16_ohm_m2": 26.7, "lowest_plasma_frequency_eV": 2.54, "highest_plasma_frequency_eV": 3.26, "resistivity_times_mean_free_path_along_best_axis_1e-16_ohm_m2": 24.4, "resistivity_times_mean_free_path_along_worst_axis_1e-16_ohm_m2": 33.1}, "ground_state": {"method": "r²SCAN", "program": "dft", "energy_above_hull_meV_per_atom": 61, "magnetic_order": "none"}, "notes_on_the_results": {"notes": ["The plasma frequency is 3.26 eV in the ab plane and 2.54 along c, with a root mean square of 3.04. On their own k-mesh, these sums have 0.52 states per eV and atom at the Fermi level.", "The resistivity times λ is 24.4 × 10⁻¹⁶ Ω m² in the ab plane and 33.1 along c, with a harmonic mean of 26.7."]}, "run_times": {"this_property": ["r²SCAN single point with band energies, 7 runs (11 atoms, 225 k-points): from 11 s (bands at 88 k-points) to 46 s (bands at 320 k-points) on 16 vCPUs (AMD EPYC), summing to 3.2 min.", "BoltzTraP2, band interpolation and Boltzmann transport, 4 runs (11 atoms): from 3 s (6 bands, 36 irreducible k-points) to 5 s (7 bands, 553 irreducible k-points) on 4 vCPUs (AMD EPYC), summing to 14 s.", "Together these used 53 vCPU-minutes."]}}